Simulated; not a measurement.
{"material": "amorphous Ga₂₁Se₇₉", "nominal_atomic_percent": {"Ga": 21.0, "Se": 79.0}, "how_its_cells_were_made": "A learned potential (a NEP) cooled 6 melts of about 100 atoms (starting temperature 1200 K) at 0.7 K/ps, under 0.3 GPa, and another, PET-MAD, annealed them. VASP, in r²SCAN+rVV10 without spin, then relaxed each glass's atoms and volume at 0 K. The melts were cooled under a load, which was chosen to bring six trial glasses near their measured densities. So fast a quench leaves more disorder than a real glass has, and the composition may really crystallise or unmix.", "cells": 6, "density": {"method": "The volume that VASP's r²SCAN+rVV10 gave after the learned potential's quench.", "known_error": "It was about 4% under the measured density in 32 chalcogenide glasses and films.", "g_per_cm3": 4.47}, "thermal_conductivity": {"method": "Calculated by the harmonic theory of Allen and Feldman, in r²SCAN+rVV10 without spin, by our plane-wave PAW DFT code. That relaxed each cell's atoms again at its volume, to 0.003 eV/Å, and found its force constants by perturbation theory, at 420 eV and Γ. They were interpolated to 4×4×4 wavevectors, with the long-ranged forces of the Born charges. Those forces are left out in cells 1, 2, 3, 5 and 6, where the filled and empty levels at that k-point, which may be a defect's, lie within 0.5 eV, and the levels there are smeared by 0.05 eV. A mode's diffusivity sums its couplings to the others by the heat flux, and we gave that sum's delta function a Gaussian's standard deviation of 0.36 to 0.4 meV, which is four spacings of the lower half of the modes. The modes have Bose–Einstein statistics, and the structure is frozen at every temperature. Anharmonicity, the long free paths of sound waves, any electrons' heat and a film's interfaces are left out.", "known_error": "It usually reads low, and it failed its check on changes. For about 35 chalcogenide glasses and films at room temperature, it gave a median of about 0.75 of the measured value, and 0.6 to 1.15 for eight in ten. Most bulk selenides read about 0.7, as did Ge₂Sb₂Te₅, the best-measured film, while one laboratory's films and two Te-rich glasses mostly read high. It followed the changes among bulk Ge–Ga–Se glasses, but among like tellurides it did worse than assuming none. Other temperatures are unchecked, and many such glasses soften or crystallise below 600 K.", "numerical_tests": "In tests on about ten chalcogenide cells, another k-point moved the value at 300 K by up to 4%, and the recommended 500 eV by about 1% at most. Leaving out the Born charges' forces lowered it by 2 to 6%. VASP's force constants, with our own sum, gave 7% more in one cell. Twice the atoms moved GeSe₂'s by −1 ± 3%.", "at_300_k_w_per_m_k": 0.153, "its_standard_error_over_the_cells": 0.004, "by_cell_at_300_k_w_per_m_k": {"1": 0.145, "2": 0.157, "3": 0.144, "4": 0.144, "5": 0.171, "6": 0.16}, "thermal_diffusivity_at_300_k_mm2_per_s": 0.111, "by_temperature_w_per_m_k": {"100 K": 0.139, "150 K": 0.147, "200 K": 0.151, "250 K": 0.152, "300 K": 0.153, "400 K": 0.154, "500 K": 0.155, "600 K": 0.155}}, "minimum_thermal_conductivity": {"method": "Cahill and Pohl's formula, for comparison, with the speeds of sound from Voigt's averages of VASP's r²SCAN+rVV10 elastic constants. For those a learned potential proposed how the ions follow a strain.", "known_error": "It reads high. For about 35 chalcogenides, the value at 300 K was a median 1.3 times the measured one, and 1.1 to 2.1 for eight in ten. Such cells' Young's moduli average about 14% under the measured ones, so the speeds are probably a little low.", "longitudinal_and_transverse_speeds_km_per_s": [2.38, 1.29], "at_300_k_w_per_m_k": 0.29, "at_high_temperature_w_per_m_k": 0.3}, "thermodynamics": {"method": "Our harmonic sums over the same r²SCAN+rVV10 modes of our DFT code, at constant volume.", "known_error": "They weren't checked against measurements. They leave out anharmonicity, expansion, the glass transition and the configurational entropy.", "heat_capacity_j_per_g_k": {"100 K": 0.226, "150 K": 0.269, "200 K": 0.29, "250 K": 0.301, "300 K": 0.308, "400 K": 0.315, "500 K": 0.318, "600 K": 0.32}, "vibrational_entropy_at_300_k_j_per_k_and_mole_of_atoms": 41.3, "zero_point_energy_mev_per_atom": 26.3}, "vibrations": {"method": "Our sums over the same harmonic r²SCAN+rVV10 modes and Allen–Feldman diffusivities of our DFT code, with the cells pooled. A participation ratio is 1 where all atoms share a mode's energy equally.", "known_error": "They weren't checked against measurements. In four cells of various glasses, VASP's wavenumbers agreed within about 5 cm⁻¹ (root mean square). So small a cell describes the lowest band poorly, and overstates a localised mode's participation ratio.", "columns": ["per cent of the modes", "their mean diffusivity in mm²/s", "per cent of the conductivity at 300 K", "their mean participation ratio at Γ", "per cent of the infrared intensity at Γ, by the Born charges of cell 4"], "by_wavenumber_per_cm": {"0 to 20": [2.4, 0.471, 10.6, 0.3, 0.3], "20 to 40": [8.3, 0.277, 21.8, 0.41, 1.9], "40 to 60": [10.7, 0.205, 20.6, 0.45, 2.8], "60 to 80": [11.6, 0.158, 17.3, 0.48, 2.7], "80 to 100": [10.3, 0.126, 12.1, 0.45, 3.4], "100 to 120": [8.6, 0.094, 7.5, 0.39, 2.7], "120 to 140": [4.5, 0.045, 1.9, 0.26, 2.2], "140 to 160": [1.7, 0.012, 0.2, 0.07, 4.0], "160 to 180": [4.1, 0.022, 0.8, 0.14, 2.2], "180 to 200": [5.0, 0.024, 1.1, 0.15, 7.7], "200 to 220": [5.9, 0.028, 1.4, 0.18, 15.2], "220 to 240": [6.4, 0.026, 1.4, 0.18, 16.6], "240 to 260": [8.1, 0.027, 1.8, 0.19, 19.0], "260 to 280": [7.3, 0.019, 1.2, 0.14, 7.9], "280 to 300": [4.2, 0.011, 0.4, 0.08, 9.1], "300 to 320": [0.7, 0.005, 0.0, 0.04, 2.4], "340 to 360": [0.1, 0.0, 0.0, 0.02, 0.0]}}, "run_times": ["r²SCAN+rVV10 relaxation, perturbation theory and Allen–Feldman sums in our DFT code, 5 runs (97 to 104 atoms): 3,092 to 4,545 s each on 16 vCPUs (AMD EPYC).", "r²SCAN+rVV10 relaxation, perturbation theory with a field and Allen–Feldman sums in our DFT code (97 atoms): 3,494 s on 16 vCPUs (AMD EPYC)."]}